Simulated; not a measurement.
{"material": "amorphous Si₃₉Ge₂₈S₃₃", "family": "selector and phase-change alloys", "design": {"base": "Si", "second": "Ge", "second_percent": 28, "third": "S", "third_percent": 33, "fourth": null, "fourth_percent": 0}, "nominal_atomic_percent": {"Ge": 28.0, "S": 33.0, "Si": 39.0}, "method": "A learned potential (a NEP) cooled 6 melts of about 100 atoms (starting temperature 1200 K) at 0.7 K/ps, under 0.3 GPa, and another, PET-MAD, annealed them. r²SCAN+rVV10 then relaxed each glass's atoms and volume at 0 K. The melts were cooled under a load, which was chosen to bring six trial glasses near their measured densities. So fast a quench leaves more disorder than a real glass has, and the composition may really crystallise or unmix. VASP then calculated the cells in r²SCAN+rVV10 at one k-point, without spin. A cell counts as relaxed if no force is over 0.15 eV/Å. A learned potential proposes how the ions follow a strain or a field, and directions in which it slides are pinned. That can leave one cell's modulus a fifth too high. The moduli are Voigt's averages, an upper bound. Neighbours are counted within 0.4 Å of the sum of their covalent radii but not across four-membered rings, and their means are over the atoms. The mean bond length averages each kind of bond's median. The formation energy is from the elements' crystals and molecules, whose runs had their own cutoff and k-meshes, with no correction. The electrons' responses are plain r²SCAN's. The spectrum is of independent electrons on a finer mesh, with the empty bands raised by HSE06's shift. Tauc's line is fitted where α is 100,000 to 400,000 per cm. The index is at 1550 nm, from that spectrum alone. The index leaves out the defects' absorption, below the Tauc gap or under 0.25 eV in r²SCAN. A nearly gapless cell's index can be a fifth from the others'.", "check_against_measurements": {"summary": "Against measurements on chalcogenide films and glasses, this method's mean error, and its root-mean-square error in a change, were: density 3% low and 4% (32 cases, and 1 with no value); Young's modulus 14% low and 20% (32 cases); index 7% high and 11% (18 cases); dielectric constant κ 4% high and 24% (8 cases, and 2 with no value); Tauc gap 22% low and 29% (27 cases). Over amorphous materials of all sorts, they were 1% high and 2% for 50 bond lengths, and 1% high and 13% for 53 coordination numbers. Between like materials the Tauc gap did no better than predicting no change. There were too few cases to judge dielectric constant κ. No formation energy or thermal conductivity was compared.", "properties": {"density": {"bar": "met", "least_change_taken_as_resolved": "10%"}, "Young's modulus": {"bar": "missed, with an error in a change of 20%, against a bar of 13% and 44% for predicting no change", "least_change_taken_as_resolved": "22%"}, "refractive index": {"bar": "missed, with an error in a change of 11%, against a bar of 3.5% and 22% for predicting no change", "least_change_taken_as_resolved": "13%"}, "mean bond length": {"bar": "missed, with an error in a change of 2.7% among films, against a bar of 2% and 22% for predicting no change", "least_change_taken_as_resolved": "4%"}, "mean coordination number": {"bar": "missed, with an error in a change of 13% (15% among films), against a bar of 10% and 69% for predicting no change", "least_change_taken_as_resolved": "17%"}}, "failed": {"Tauc gap, between like materials": "an error in a change of 29%, against a bar of 9% and 24% for predicting no change"}}, "remarks": ["Tauc's line is fitted to the cells' mean r²SCAN spectrum of independent electrons, raised by that much, where α is 100,000 to 400,000 cm⁻¹."], "density_g_per_cm3": {"mean": 3.089, "standard_error": 0.035, "cells": 6}, "youngs_modulus_gpa": {"mean": 64.318, "standard_error": 2.617, "cells": 6}, "refractive_index": {"mean": 3.202, "standard_error": 0.076, "cells": 4}, "static_dielectric_constant": {"mean": 12.51, "standard_error": 0.817, "cells": 3}, "tauc_gap_ev": {"mean": 1.237, "standard_error": 0.101, "cells": 4}, "mean_coordination": {"mean": 3.313, "standard_error": 0.008, "cells": 6}, "mean_bond_length_angstrom": {"mean": 2.325, "standard_error": 0.003, "cells": 6}, "formation_energy_ev_per_atom": {"mean": -0.143, "standard_error": 0.006, "cells": 6}, "reuss_lower_bound_on_youngs_modulus_gpa": 62.159, "neighbours": {"Ge": {"Ge": {"number": 1.679, "median_distance_angstrom": 2.499}, "S": {"number": 0.5, "median_distance_angstrom": 2.332}, "Si": {"number": 1.631, "median_distance_angstrom": 2.416}}, "S": {"Ge": {"number": 0.424, "median_distance_angstrom": 2.332}, "Si": {"number": 1.662, "median_distance_angstrom": 2.155}}, "Si": {"Ge": {"number": 1.171, "median_distance_angstrom": 2.416}, "S": {"number": 1.406, "median_distance_angstrom": 2.155}, "Si": {"number": 1.419, "median_distance_angstrom": 2.361}}}, "spectrum": {"note": "Near and below the gap it includes the defect states that so fast a quench leaves.", "photon_energy_ev": [0.2, 0.7, 1.2, 1.7, 2.2, 2.7, 3.2, 3.7, 4.2], "epsilon_2": [0.0, 1.617, 1.966, 2.793, 4.26, 6.231, 8.385, 10.394, 11.888]}, "notes_on_the_results": {"remarks": ["Cell 1 gave no response to a field. Its ε∞ was very uneven or far too large, as a level in the gap can make it, and is left out.", "HSE06's highest filled and lowest empty levels at Γ, which may be a defect's, lie 0.55, 0.68, 0.64, 0.84 eV apart in the cells. It puts the six levels on each side of the gap 0.39 eV further apart, on average, than r²SCAN does.", "The cells' own indices are 3.347, 3.069, 3.316, 3.066, and those cells' mean density is 3.056 g/cm³."]}, "run_times": ["melt and quench on a learned NEP in LAMMPS, and an anneal on PET-MAD-S 1.6, 6 runs (100 atoms): 884 to 1,025 s each on 4 vCPUs (Intel Xeon).", "r²SCAN+rVV10 relaxation in VASP, 6 runs (100 atoms): 237 to 797 s each on 16 vCPUs (AMD EPYC, Intel Xeon).", "r²SCAN response to a field in VASP, 4 runs (100 atoms): 1,117 to 2,822 s each on 16 vCPUs (AMD EPYC, Intel Xeon).", "r²SCAN+rVV10 force constants in VASP, 4 runs (100 atoms): 296 to 639 s each on 16 vCPUs (AMD EPYC, Intel Xeon).", "r²SCAN+rVV10 elastic constants in VASP, 6 runs (100 atoms): 574 to 985 s each on 16 vCPUs (AMD EPYC, Intel Xeon).", "HSE06 levels in VASP, 4 runs (100 atoms): 82 to 243 s each on 16 vCPUs (AMD EPYC, Intel Xeon).", "r²SCAN optical spectrum in VASP, 4 runs (100 atoms): 415 to 759 s each on 16 vCPUs (AMD EPYC, Intel Xeon)."]}